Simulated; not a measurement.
{"formula": "Tl2MgRh3F12", "space_group": "R-3m", "property": "magnetic ground state among collinear orders", "method": {"name": "r²SCAN", "program": "dft", "known_error": "On oxides and halides that come out as metals without a U in our tests, it told rightly whether a magnet has a net moment or is an antiferromagnet in 25 of 44, and gave moments to 32 of 38 that have no magnetic order. Its competing phases and elements may have used any of our builds. Put on one zero, their energies agreed within 0.13 meV per atom in nine of ten, but about one magnetic run in fifty ended in another state."}, "notes": ["The moments are spins alone, and a site's is that within a sphere whose radius is about 0.4 of its atom's shortest bond.", "The values with spin–orbit coupling rest on a further run, with no atom moved and the spins started along c. All the others leave it out.", "The polarisation is averaged over about 0.1 eV.", "Without a U, r²SCAN can turn an insulating oxide or halide with moments into a metal.", "r²SCAN can give a metal moments that are too large, or that the real one lacks, and can choose the wrong order."], "caution": "Some of these results are doubtful; see the notes after them.", "structure": {"cell": {"a": 7.424, "c": 17.914}, "sites": [["Tl", "6c", 0, 0, 0.3391], ["Mg", "3a", 0, 0, 0], ["Rh", "9d", 0.5, 0, 0.5], ["F", "18h", 0.1286, 0.8714, 0.9406], ["F", "18h", 0.1296, 0.8704, 0.1991]], "relaxed_in": "r²SCAN", "starting_structure": "a calculated one from the Alexandria database"}, "values": {"magnetic_order": "ferromagnetic", "kind_of_order_is_decided_in_this_method": false, "net_moment_μB_per_formula_unit": 1.0, "magnetisation_T": 0.041, "site_moments_μB": {"Rh": 0.25}, "spin_polarisation_at_fermi_level_percent": 100, "whole_band_gap_of_the_insulating_spin_eV": 1.71, "with_spin_orbit": {"sizes_of_spin_moments_μB": {"Rh": 0.25}, "net_spin_moment_μB_per_formula_unit": 1.01}, "without_it_on_the_same_k_points": {"sizes_of_spin_moments_μB": {"Rh": 0.25}, "net_spin_moment_μB_per_formula_unit": 1.0}, "list_of_orders": [{"order": "parallel spins", "energy_meV_per_magnetic_atom": 0}, {"order": "spins opposed in none of the Rh–Rh pairs at 3.71 Å and all at 6.34 Å", "energy_meV_per_magnetic_atom": 0.0}, {"order": "spins opposed in 1/3 of the Rh–Rh pairs at 3.71 Å and 1/6 at 6.34 Å", "energy_meV_per_magnetic_atom": 21}, {"order": "spins opposed in 1/3 of the Rh–Rh pairs at 3.71 Å and 1/3 at 6.34 Å", "energy_meV_per_magnetic_atom": 21}]}, "ground_state": {"method": "r²SCAN", "program": "dft", "energy_above_hull_meV_per_atom": 51}, "notes_on_the_results": {"notes": ["By their coarse meshes of k-points, the list's energies can be several meV off.", "The magnetic order is undecided, since the lowest states are too close to rank with confidence. One of them has opposed spins and no net moment, and the values are for another.", "This is the lowest state found from eight collinear starts. The list's distances and energies, per Rh, are from rougher runs with fewer k-points, on the structure relaxed from parallel spins. With the full k-points, and relaxed only where that promised a gain, the best other state lies within 0.1 meV per Rh of it. The list leaves out further states, from +36 up.", "The ground state's Fermi level lies about 0.1 eV above a gap of about 0.9 eV, with 1 electron between them for every 18 atoms. It is a half-metal, with its gap in the minority spin."]}}